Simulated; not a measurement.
{"material": "amorphous SiO₂/largely crystalline HfO₂ with an oxide layer of 75% Ta and 25% Al", "family": "dipole layers between amorphous silica and largely crystalline hafnia", "design": {"dopant": "Al", "codopant": "Ta", "share": 75}, "added_cations_1e14_per_cm2": {"Al": 1.81, "Ta": 5.44}, "method": "Learned potentials made this structure. NEP89 quenched the two films, and PET-MAD relaxed them, and then, with every mass set to 25 u, melted the middle of the stack at 5000 K, held it at 3200 K for 4.5 ps, cooled it to 1400 K in 9 ps and then to 100 K, and relaxed it. r²SCAN at 500 eV (PAW, Γ point, dipole correction) then relaxed it for up to 12 steps, towards 0.12 eV/Å. Atoms tagged 0 stayed where the potentials put them, and those tagged 2 moved as one body. The undoped stacks' and crystalline oxides' values were calculated beforehand in the DFT code, with the same PAW files. A threshold shift is the vacuum step of a blank, which is the same stack with a layer of HfO₂, less this stack's.", "check_against_measurements": "This method missed its check: for six elements, differences between mean shifts were 0.32 V off, where 0.25 was allowed and predicting no change gives 0.44. That supports a large change's direction, and not its size. The other quantities are unchecked. Measured with Al alone, in other stacks: +40 mV for each 10¹⁴/cm² (Suarez-Segovia et al., IEEE Electron Device Letters), and +0.12 V for 0.56 nm of its oxide (Zheng et al., IEEE Transactions on Electron Devices, 2022).", "limits": "There is no silicon channel, gate metal or fixed charge, and the layer was put at the interface by hand. The potentials have no explicit long-range electrostatics. PET-MAD's energies favour large dipoles more than r²SCAN's do, so it probably exaggerates differences between layers. The slab's free faces can set its gap. The melt's height is fixed by an assumed volume for each oxide, which the added thickness mostly repeats.", "note": "This is one small glass. Its step scatters from glass to glass by 0.6 to 1.2 V, depending on the layer, so only the mean of many is a prediction. A state's shares are as the DFT code divides it among the atoms, and another division would give other shares.", "zero_of_the_shifts": "The blank only adds HfO₂ to HfO₂, which should shift nothing, yet its vacuum step lies 0.26 ± 0.05 V from that of the stack with no layer, for an unknown cause. So the zero of these shifts is unsure by about that much, and those from the blank were mostly more negative than the measured ones.", "threshold_shift_of_all_cells_V": {"mean": 0.017, "standard_error": 0.079, "cells": 126, "mean_from_the_stack_with_no_layer": 0.278}, "r2SCAN": {"vacuum_step_hafnia_less_silica_eV": -0.295, "slab_gap_eV": 3.516, "highest_filled_state_shares": {"O": 0.96, "Si": 0.0, "Hf": 0.04, "Ta": 0.0, "Al": 0.0}, "lowest_empty_state_shares": {"O": 0.36, "Si": 0.02, "Hf": 0.05, "Ta": 0.57, "Al": 0.0}, "threshold_shift_V": -1.527, "largest_force_left_eV_per_angstrom": 0.12, "dopants": {"Al": {"effective_coordination_number": 4.93, "oxygen_bond_angstrom": 1.865, "share_of_its_oxygens_on_Si": 0.09, "share_of_its_oxygens_on_Hf": 0.82}, "Ta": {"effective_coordination_number": 4.66, "oxygen_bond_angstrom": 1.915, "share_of_its_oxygens_on_Si": 0.27, "share_of_its_oxygens_on_Hf": 0.62}}, "Si_O_Si_bridges": 44, "oxygens_on_one_Si": 8, "O_O_bonds": 0}, "structure_from_the_learned_potentials": {"cell_angstrom": [10.5, 10.5, 29.0], "elements": "O O Si O O O O O O Si Si Si Si O O Si O Si O O O Si Si O O Si O O Si O O O O Si O Si Si O O Si O O O O O O O O Si O O O Si O O O O Si Si Si Si O Si Si O O O O O Si O O Hf O O Hf O Hf Hf O O O Hf Hf O O Hf O Hf O Hf O O O Hf O Hf O O O O O Hf O O O O O O O O O O O O O O O O Hf O O Hf Hf O O O Hf O O Hf Hf O O O Hf O O Hf Hf O Hf Hf Hf Ta O O O O O O O O Ta O O O O O Ta Ta Al O O Ta O Al Ta O O", "tags": "11001001010010001110111011101010100111100110100101100101011000010011101021212121212121112222221211111221222211121111211111121122221122221221212211111111111111111111111111", "positions_angstrom": [[0.23, 2.394, 12.57], [4.543, 8.458, 9.685], [0.344, 5.976, 5.957], [9.718, 9.804, 5.145], [4.404, 3.35, 10.436], [4.152, 6.838, 7.643], [7.251, 0.693, 5.029], [8.42, 4.112, 11.13], [0.529, 8.757, 7.264], [7.169, 10.38, 11.064], [0.458, 9.596, 8.636], [3.5, 6.407, 6.216], [3.956, 7.789, 13.679], [6.832, 5.11, 6.507], [0.654, 3.058, 7.688], [5.507, 4.121, 6.375], [7.07, 10.36, 9.468], [9.306, 8.3, 10.916], [8.188, 5.642, 8.874], [6.113, 8.684, 7.649], [1.474, 2.395, 10.151], [5.62, 3.792, 9.462], [7.81, 5.491, 10.41], [4.323, 5.068, 5.76], [0.287, 8.317, 11.661], [1.536, 9.315, 11.218], [4.52, 4.446, 12.948], [5.189, 3.599, 7.883], [0.428, 2.099, 8.962], [5.562, 2.706, 5.503], [2.472, 7.122, 13.48], [8.28, 10.356, 7.233], [7.815, 1.345, 11.474], [6.818, 10.139, 7.916], [4.544, 0.043, 5.113], [1.494, 1.873, 11.697], [4.325, 3.097, 12.043], [5.648, 10.034, 11.531], [9.642, 8.98, 9.456], [5.759, 1.071, 5.666], [3.595, 9.379, 7.264], [4.886, 7.655, 12.318], [6.876, 2.767, 9.531], [9.48, 6.137, 6.886], [2.931, 2.311, 12.313], [8.721, 3.647, 7.237], [3.735, 7.748, 5.254], [1.688, 9.212, 9.608], [0.486, 8.895, 5.63], [9.454, 2.19, 9.613], [8.551, 6.818, 11.034], [1.92, 6.02, 6.434], [4.563, 8.34, 8.068], [5.692, 9.884, 16.39], [1.916, 9.595, 5.185], [6.191, 5.181, 10.22], [0.292, 7.362, 5.06], [4.576, 8.839, 11.247], [6.696, 2.082, 13.688], [8.717, 0.44, 5.761], [3.476, 9.358, 5.635], [0.119, 4.393, 5.478], [10.071, 3.192, 6.472], [8.169, 2.599, 10.47], [9.642, 1.796, 5.76], [0.574, 0.648, 8.26], [3.052, 9.16, 11.722], [1.145, 0.3, 11.676], [5.64, 2.236, 12.474], [8.234, 5.179, 7.374], [8.215, 9.277, 11.624], [5.866, 0.78, 7.263], [6.624, 5.853, 22.444], [9.76, 0.574, 20.2], [4.876, 6.966, 22.153], [8.158, 2.62, 16.404], [6.623, 4.48, 23.916], [6.219, 4.98, 18.157], [1.377, 3.189, 23.544], [3.088, 8.512, 20.014], [3.126, 4.48, 23.915], [6.544, 6.243, 20.183], [8.376, 8.439, 23.54], [2.51, 10.118, 18.99], [1.378, 9.694, 21.957], [7.8, 10.044, 17.691], [8.474, 2.544, 19.945], [10.235, 3.104, 20.384], [3.124, 5.853, 22.441], [3.125, 9.73, 23.916], [10.125, 0.606, 22.44], [10.125, 4.482, 23.917], [3.126, 2.039, 23.971], [6.626, 7.289, 23.969], [1.508, 7.083, 19.934], [1.377, 4.444, 21.96], [8.532, 6.467, 16.006], [2.3, 5.178, 15.757], [6.094, 3.018, 14.91], [9.713, 6.954, 17.638], [7.786, 4.526, 16.61], [8.374, 4.444, 21.961], [8.376, 3.189, 23.544], [6.827, 1.066, 19.918], [10.126, 2.041, 23.968], [3.124, 7.289, 23.966], [4.876, 1.718, 22.153], [10.126, 7.292, 23.968], [3.821, 1.813, 15.84], [1.831, 6.708, 17.991], [7.25, 6.672, 17.628], [8.374, 9.694, 21.956], [8.522, 8.445, 19.709], [7.795, 4.283, 19.228], [0.498, 7.469, 15.483], [10.243, 6.142, 20.294], [8.375, 6.969, 22.152], [2.017, 3.946, 18.694], [6.81, 0.518, 14.109], [3.514, 10.374, 15.887], [3.157, 6.025, 20.36], [4.7, 3.595, 18.233], [0.345, 0.957, 16.41], [6.625, 0.603, 22.443], [5.737, 8.994, 19.249], [2.871, 1.049, 20.344], [10.125, 9.732, 23.91], [1.376, 8.439, 23.54], [4.875, 9.691, 21.959], [1.377, 1.721, 22.153], [8.512, 6.518, 19.324], [1.51, 2.536, 19.884], [4.876, 4.442, 21.958], [6.626, 2.039, 23.969], [6.626, 9.73, 23.915], [4.876, 8.437, 23.542], [4.157, 0.376, 18.076], [8.375, 1.72, 22.152], [3.125, 0.604, 22.444], [3.125, 5.121, 17.631], [1.375, 6.969, 22.151], [4.809, 7.376, 19.991], [10.124, 5.854, 22.444], [4.876, 3.188, 23.542], [9.424, 9.792, 18.901], [8.859, 0.78, 15.619], [7.998, 8.294, 15.228], [4.643, 6.342, 18.282], [2.365, 9.176, 17.128], [7.178, 5.76, 14.343], [9.08, 2.034, 18.025], [0.67, 8.86, 19.181], [10.238, 9.626, 17.08], [6.022, 0.118, 18.452], [10.313, 2.84, 15.514], [3.946, 9.245, 14.319], [1.241, 1.189, 18.273], [6.461, 1.866, 17.185], [1.655, 0.397, 15.203], [7.418, 9.97, 15.642], [9.999, 3.6, 13.833], [5.006, 2.78, 16.579], [0.964, 4.7, 13.182], [9.784, 5.344, 14.767], [5.507, 5.116, 14.46], [8.192, 2.849, 13.731], [0.809, 8.054, 17.145], [1.294, 6.065, 14.509], [4.965, 4.674, 16.244], [4.649, 6.756, 14.722]]}, "structure_after_r2SCAN": {"cell_angstrom": [10.5, 10.5, 29.0], "elements": "O O Si O O O O O O Si Si Si Si O O Si O Si O O O Si Si O O Si O O Si O O O O Si O Si Si O O Si O O O O O O O O Si O O O Si O O O O Si Si Si Si O Si Si O O O O O Si O O Hf O O Hf O Hf Hf O O O Hf Hf O O Hf O Hf O Hf O O O Hf O Hf O O O O O Hf O O O O O O O O O O O O O O O O Hf O O Hf Hf O O O Hf O O Hf Hf O O O Hf O O Hf Hf O Hf Hf Hf Ta O O O O O O O O Ta O O O O O Ta Ta Al O O Ta O Al Ta O O", "tags": "11001001010010001110111011101010100111100110100101100101011000010011101021212121212121112222221211111221222211121111211111121122221122221221212211111111111111111111111111", "positions_angstrom": [[0.164, 2.42, 12.654], [4.514, 8.452, 9.692], [0.344, 5.976, 5.957], [9.718, 9.804, 5.145], [4.349, 3.394, 10.43], [4.152, 6.838, 7.643], [7.251, 0.693, 5.029], [8.397, 4.091, 11.132], [0.529, 8.757, 7.264], [7.139, 10.366, 11.066], [0.458, 9.596, 8.636], [3.5, 6.407, 6.216], [3.77, 7.818, 13.721], [6.832, 5.11, 6.507], [0.654, 3.058, 7.688], [5.507, 4.121, 6.375], [7.04, 10.356, 9.468], [9.294, 8.298, 10.904], [8.197, 5.607, 8.88], [6.113, 8.684, 7.649], [1.376, 2.45, 10.186], [5.591, 3.8, 9.473], [7.807, 5.476, 10.414], [4.323, 5.068, 5.76], [0.262, 8.339, 11.66], [1.491, 9.359, 11.222], [4.384, 4.48, 12.945], [5.189, 3.599, 7.883], [0.388, 2.1, 8.965], [5.562, 2.706, 5.503], [2.281, 7.167, 13.526], [8.28, 10.356, 7.233], [7.778, 1.328, 11.473], [6.818, 10.139, 7.916], [4.544, 0.043, 5.113], [1.396, 1.913, 11.731], [4.238, 3.135, 12.036], [5.63, 10.001, 11.547], [9.633, 8.972, 9.44], [5.759, 1.071, 5.666], [3.595, 9.379, 7.264], [4.721, 7.669, 12.366], [6.827, 2.758, 9.552], [9.48, 6.137, 6.886], [2.852, 2.334, 12.309], [8.721, 3.647, 7.237], [3.735, 7.748, 5.254], [1.675, 9.221, 9.614], [0.486, 8.895, 5.63], [9.394, 2.167, 9.578], [8.551, 6.808, 11.015], [1.92, 6.02, 6.434], [4.563, 8.34, 8.068], [5.465, 9.871, 16.459], [1.916, 9.595, 5.185], [6.185, 5.187, 10.216], [0.292, 7.362, 5.06], [4.514, 8.846, 11.265], [6.526, 2.109, 13.746], [8.717, 0.44, 5.761], [3.476, 9.358, 5.635], [0.119, 4.393, 5.478], [10.071, 3.192, 6.472], [8.13, 2.577, 10.473], [9.642, 1.796, 5.76], [0.574, 0.648, 8.26], [3.01, 9.264, 11.716], [1.046, 0.338, 11.65], [5.552, 2.272, 12.468], [8.234, 5.179, 7.374], [8.194, 9.265, 11.6], [5.866, 0.78, 7.263], [6.371, 5.678, 22.509], [9.484, 0.471, 20.274], [4.622, 6.792, 22.218], [7.953, 2.617, 16.531], [6.37, 4.305, 23.981], [5.965, 4.98, 18.252], [1.124, 3.015, 23.609], [2.842, 8.456, 20.067], [2.873, 4.306, 23.98], [6.285, 6.156, 20.225], [8.122, 8.265, 23.605], [2.261, 10.069, 19.042], [1.125, 9.52, 22.022], [7.561, 10.013, 17.762], [8.236, 2.489, 20.055], [10.018, 2.985, 20.449], [2.871, 5.678, 22.506], [2.871, 9.555, 23.981], [9.872, 0.432, 22.505], [9.872, 4.308, 23.982], [2.872, 1.865, 24.036], [6.372, 7.115, 24.034], [1.265, 7.033, 20.024], [1.123, 4.269, 22.025], [8.298, 6.457, 16.076], [2.077, 5.199, 15.788], [5.901, 3.051, 14.941], [9.476, 6.932, 17.711], [7.59, 4.516, 16.671], [8.12, 4.27, 22.026], [8.122, 3.014, 23.609], [6.579, 1.014, 19.955], [9.872, 1.867, 24.033], [2.871, 7.114, 24.032], [4.622, 1.543, 22.218], [9.872, 7.118, 24.033], [3.658, 1.792, 15.846], [1.584, 6.671, 18.073], [7.005, 6.641, 17.677], [8.12, 9.519, 22.021], [8.257, 8.346, 19.782], [7.57, 4.223, 19.283], [0.257, 7.482, 15.551], [10.007, 6.042, 20.359], [8.121, 6.794, 22.217], [1.775, 3.902, 18.74], [6.609, 0.551, 14.176], [3.281, 10.379, 15.94], [2.906, 5.952, 20.433], [4.462, 3.577, 18.247], [0.111, 0.949, 16.532], [6.372, 0.429, 22.508], [5.482, 8.956, 19.318], [2.643, 0.962, 20.423], [9.871, 9.558, 23.975], [1.123, 8.265, 23.605], [4.622, 9.516, 22.024], [1.123, 1.546, 22.218], [8.298, 6.423, 19.383], [1.322, 2.507, 19.987], [4.623, 4.267, 22.023], [6.373, 1.865, 24.034], [6.372, 9.556, 23.98], [4.622, 8.262, 23.607], [3.902, 0.356, 18.121], [8.122, 1.546, 22.217], [2.872, 0.429, 22.509], [2.876, 5.1, 17.686], [1.122, 6.795, 22.216], [4.556, 7.332, 20.094], [9.871, 5.68, 22.509], [4.623, 3.014, 23.607], [9.16, 9.696, 18.976], [8.636, 0.786, 15.715], [7.784, 8.306, 15.302], [4.382, 6.325, 18.366], [2.131, 9.145, 17.182], [6.977, 5.767, 14.399], [8.874, 2.016, 18.124], [0.427, 8.795, 19.244], [10.007, 9.607, 17.166], [5.764, 0.067, 18.498], [10.13, 2.818, 15.567], [3.738, 9.279, 14.352], [1.015, 1.171, 18.379], [6.242, 1.849, 17.224], [1.423, 0.426, 15.309], [7.197, 9.978, 15.715], [9.817, 3.594, 13.9], [4.809, 2.788, 16.596], [0.705, 4.791, 13.207], [9.587, 5.317, 14.87], [5.301, 5.141, 14.509], [8.019, 2.859, 13.737], [0.578, 8.03, 17.23], [1.076, 6.112, 14.557], [4.744, 4.695, 16.283], [4.466, 6.794, 14.772]]}, "run_times": ["melt and quench of 2 cells with the learned potential PET-MAD, 64 runs (170 atoms): 2,696 to 5,265 s each on 4 vCPUs (AMD EPYC, Intel Xeon).", "r²SCAN relaxation, 128 runs (170 atoms): 122 to 1,030 s each on 16 vCPUs (AMD EPYC, Intel Xeon).", "HSE06 single point, 4 runs (170 atoms): 577 to 1,175 s each on 16 vCPUs (Intel Xeon)."]}